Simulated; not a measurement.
{"formula": "Pb2PaBr8", "space_group": "C2/m", "property": "relaxed structure and formation energy", "method": {"name": "r²SCAN+rVV10", "program": "dft", "known_error": "On compounds of Pa to Cm in our tests, with or without rVV10, it missed over 50 measured formation enthalpies by 0.07 to 0.08 eV per atom and 147 volumes by 2.2% on average. Its competing phases and elements may have used any of our builds. Put on one zero, their energies agreed within 0.13 meV per atom in nine of ten, but about one magnetic run in fifty ended in another state."}, "notes": ["The values with spin–orbit coupling rest on a further run, with no atom moved and the spins started along c. All the others leave it out. With Pa to Cm we haven't tested the coupling's effect on the formation energy against measurement, and it can differ much between functionals and between programs.", "The hull is built from a list of measured and predicted phases of these elements, in the same method. Most of those were relaxed by a learned potential and then loosely by DFT, which in a few left the potential's cell as it was.", "In our tests the cohesive energies of Th to Cm missed by up to 1 eV per atom.", "Without spin–orbit coupling, which lowers free atoms of Tl, Pb, Bi and Po, the cohesive energy is too high.", "A label such as Br1 counts that element's sites, in the structure's order.", "Our list of phases has no other structure of this formula, so none was compared.", "Few compounds of Pa have been made, so a missing competing phase is likelier than usual.", "A partly filled 5f shell has several states in r²SCAN, and a calculation can end in one that is up to 0.1 eV per atom above the lowest, with another gap and another ranking of the magnetic orders.", "The moments on protactinium are the spins alone, without the orbital moment, which opposes the spin and is usually as large or larger. The real moments on protactinium, and their order, may be quite different, or they may vanish.", "Protactinium has no stable isotope, so this crystal is radioactive.", "Its two gaps alone don't show whether spin–orbit coupling has inverted the bands.", "With spin–orbit coupling a gap in r²SCAN+rVV10 is usually too narrow, unless the bands are inverted, so it needn't be nearer the real one than the gap without.", "r²SCAN+rVV10 can choose the wrong magnetic order, or give one to a crystal that really has none."], "caution": "Some of these results are doubtful; see the notes after them.", "structure": {"cell": {"a": 13.9, "b": 7.061, "c": 7.946, "beta": 91.11}, "sites": [["Pb", "4i", 0.1384, 0, 0.5282], ["Pa", "2a", 0, 0, 0], ["Br", "4i", 0.1935, 0, 0.9005], ["Br", "4i", 0.3152, 0, 0.3893], ["Br", "8j", 0.0455, 0.2587, 0.2561]], "relaxed_in": "r²SCAN+rVV10", "before_relaxation": {"source": "a calculated one from the Alexandria database", "space_group": "C2/m", "cell": {"a": 15.045, "b": 7.304, "c": 7.968, "beta": 91.52}, "sites": [["Pb", "4i", 0.1387, 0, 0.5159], ["Pa", "2a", 0, 0, 0], ["Br", "4i", 0.1779, 0, 0.8996], ["Br", "4i", 0.3078, 0, 0.3989], ["Br", "8j", 0.0424, 0.2545, 0.2554]]}}, "values": {"formation_energy_eV_per_atom": -1.265, "energy_above_hull_meV_per_atom": 77, "cohesive_energy_eV_per_atom": 3.53, "band_gap_eV": 1.19, "gap_is_direct": true, "least_direct_gap_eV": 1.19, "density_g_per_cm3": 5.47, "volume_Å3_per_atom": 35.44, "magnetic_order": "ferromagnetic", "kind_of_order_is_decided_in_this_method": false, "net_moment_μB_per_formula_unit": 1.0, "formation_energy_with_spin_orbit_eV_per_atom": -1.217, "band_gap_with_spin_orbit_eV": 0.86, "dimensions_of_bonding": 1, "is_polar": false, "nearest_neighbours_Å": {"Pb–Br": 2.71, "Pa–Br": 2.8}, "neighbours": {"Pb": "4 Br (1 at 2.71, 1 at 3.04 and 2 at 3.09 Å) [PbBr₄, with angles of 72, 95, 101 and 141°; 4 more Br at 3.60 to 3.65 Å]", "Pa": "6 Br (4 at 2.80 and 2 at 2.82 Å) [PaBr₆ octahedron, angles 82 to 98°]", "Br1": "1 Pa at 2.82 Å and 1 Pb at 3.04 Å", "Br2": "1 Pb at 2.71 Å", "Br3": "1 Pa at 2.80 Å and 1 Pb at 3.09 Å"}, "shortest_distances_of_other_pairs_Å": {"Pb–Pb": 3.86}, "lowest_mixture_of_other_formulas": [{"formula": "PbBr2", "space_group": "Pnma", "share_of_atoms": 0.545, "formation_energy_eV_per_atom": -1.055, "structure_is_from": "the Materials Project"}, {"formula": "PaBr4", "space_group": "I4_1/a", "share_of_atoms": 0.455, "formation_energy_eV_per_atom": -1.688, "structure_is_by_analogy": true}], "energy_above_that_mixture_meV_per_atom": 77}, "notes_on_the_results": {"notes": ["DFT reaches this structure both by itself and after a learned potential has taken the relaxation's first steps. No distortion of lower symmetry was looked for, except any that an order of spins or orbitals brings, so the crystal may be unstable against one.", "Another state ties with parallel spins, which are shown by convention.", "Through its 4 Br, Pb shares an edge with 1 Pa, and a corner with 1 Pa. Through its 6 Br, Pa shares edges with 2 Pb, and corners with 2 Pb.", "The strongest bonds, judged by their lengths, form chains, and the shortest contact between those is Br–Br at 3.41 Å.", "The formation energy is relative to fcc Pb, tetragonal Pa and solid Br₂.", "The PaBr₄ in the mixture lies 4 meV per atom below a measured form, which is in space group I4_1/amd (COD 1527192).", "The magnetic order is undecided, since the lowest states are too close to rank with confidence. The spins lie 7.1 Å or more apart and hardly couple, so they would be paramagnetic at all but the lowest temperatures.", "The band gap is direct, at the zone-boundary point k = (1, 0, −0.5). Both edges of the gap belong to the majority spin. The valence bands are as high at the zone-boundary point k = (0.5, 0.5, 0), to within 0.01 eV. r²SCAN puts the filled 5f levels of protactinium too high and the empty ones too low, so the real gap may be much wider than r²SCAN's, as it was by 1.5 to 2 eV in our tests of three dioxides. Here k is in the reciprocal axes of the conventional cell."]}, "run_times": {"relaxation_and_ground_state": ["The learned potential PET-MAD, first guess at the structure, which DFT may not use (11 atoms): 9 s on 4 vCPUs (AMD EPYC).", "r²SCAN+rVV10 single point, 7 runs (11 atoms): from 8 s (18 k-points, light settings) to 29 s (36 k-points, spin-polarised) on 4 vCPUs (Intel Xeon), summing to 2.0 min.", "r²SCAN+rVV10 single point, 11 runs (spin-polarised, light settings): from 4 s (22 atoms, 12 k-points) to 17 s (22 atoms, 24 k-points) on 16 vCPUs, summing to 1.9 min.", "r²SCAN+rVV10 relaxation, 6 runs (spin-polarised): from 8 s (11 atoms, 120 k-points, 2 steps) to 47 s (22 atoms, 72 k-points, 2 steps) on 16 vCPUs, summing to 2.6 min.", "r²SCAN+rVV10 single point with band energies, 3 runs (11 atoms, spin-polarised): from 12 s (144 k-points, bands at 68 k-points) to 25 s (144 k-points, bands at 40 k-points) on 16 vCPUs, summing to 58 s.", "r²SCAN+rVV10+SOC single point with band energies, 2 runs (11 atoms, 18 k-points): 27 s (with a search for the band edges over many further k-points) and 29 s (bands at 16 k-points) on 16 vCPUs (Intel Xeon).", "Together these used 1.9 vCPU-hours."]}}